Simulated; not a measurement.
{"formula": "Ag2Zn7Ga2", "space_group": "C2/m", "property": "plasma frequency and Fermi velocity", "method": {"name": "r²SCAN", "program": "The DFT code and BoltzTraP2 26.3.1", "known_error": "In our tests on 28 metals, its plasma frequencies missed the measured ones by 13% in the median and were mostly too high, most of all in the magnets Fe and FeSn, at 1.7 and 2.6 times the measured."}, "notes": ["BoltzTraP2 interpolated the bands from 7159 irreducible k-points. The sums over the Fermi surface are at 300 K, without spin–orbit coupling. The plasma frequency is Drude's, unscreened. All electrons are taken to have one mean free path λ, which isn't calculated. Correlations that make electrons heavier are left out."], "structure": {"cell": {"a": 6.942, "b": 8.252, "c": 6.418, "beta": 107.6}, "sites": [["Ag", "4i", 0.3964, 0, 0.176], ["Zn", "2a", 0, 0, 0], ["Zn", "4i", 0.214, 0, 0.5199], ["Zn", "8j", 0.1717, 0.2715, 0.163], ["Ga", "4h", 0, 0.2615, 0.5]], "relaxed_in": "r²SCAN", "starting_structure": "a calculated one from the Alexandria database"}, "values": {"plasma_frequency_eV": 6.91, "rms_fermi_velocity_1e5_m_per_s": 10.8, "resistivity_times_mean_free_path_1e-16_ohm_m2": 11.9, "lowest_plasma_frequency_eV": 6.26, "highest_plasma_frequency_eV": 8.02, "resistivity_times_mean_free_path_along_best_axis_1e-16_ohm_m2": 9.08, "resistivity_times_mean_free_path_along_worst_axis_1e-16_ohm_m2": 14.1}, "ground_state": {"method": "r²SCAN", "program": "dft", "energy_above_hull_meV_per_atom": 79, "magnetic_order": "none"}, "notes_on_the_results": {"notes": ["The plasma frequency is 8.02 eV at 4° from the normal to the bc plane, 6.30 along b and 6.26 at 4° from c, with a root mean square of 6.91. On their own k-mesh, these sums have 0.25 states per eV and atom at the Fermi level.", "The resistivity times λ is 9.08 × 10⁻¹⁶ Ω m² at 4° from the normal to the bc plane and 14.1 across that direction, with a harmonic mean of 11.9."]}, "run_times": {"this_property": ["r²SCAN single point with band energies, 13 runs (11 atoms, 294 k-points): from 11 s (bands at 130 k-points) to 64 s (bands at 1,789 k-points) on 16 vCPUs, summing to 7.1 min.", "BoltzTraP2, band interpolation and Boltzmann transport, 4 runs (11 atoms, 6 bands): from 9 s (130 irreducible k-points) to 34 s (2,557 irreducible k-points) on 4 vCPUs (AMD EPYC), summing to 68 s.", "BoltzTraP2, band interpolation and Boltzmann transport (11 atoms, 6 bands, 7,159 irreducible k-points): 2.2 min on 32 vCPUs (Intel Xeon).", "Together these used 3.2 vCPU-hours."]}}